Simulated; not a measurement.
{"formula": "CaIn2S4", "space_group": "Cccm", "property": "point defect", "of": {"defect": "In on S's site", "site": ["S", "8l", 0.2117, 0.9292, 0]}, "method": {"name": "DD-RSH-CAM supercell at one k-point, with the atoms held where r²SCAN left them after a search in PBEsol, and corrected for its size", "program": "VASP 6.6.1, with our DFT code for the band gap and the permittivities, and pydefect 0.10.1 for the correction"}, "notes": ["The remaining notes are on the crystal's structure and ground state.", "The gap in r²SCAN is typically 20 to 30% too narrow, by our tests."], "caution": "Some of these results are doubtful; see the notes after them.", "structure": {"cell": {"a": 6.544, "b": 10.208, "c": 10.259}, "sites": [["Ca", "4a", 0, 0, 0.25], ["In", "8l", 0.0036, 0.2813, 0], ["S", "8k", 0.25, 0.25, 0.1818], ["S", "8l", 0.2117, 0.9292, 0]], "relaxed_in": "r²SCAN", "starting_structure": "a calculated one from the Open Quantum Materials Database"}, "values": {"host_band_gap_eV": 3.59, "stable_charges": [3, 1, 0, -1, -3], "further_charges_may_be_stable": true, "transition_levels": [{"charges": "+3/+1", "above_valence_band_eV": 1.54, "below_conduction_band_eV": 2.05}, {"charges": "+1/0", "above_valence_band_eV": 2.56, "below_conduction_band_eV": 1.04}, {"charges": "0/-1", "above_valence_band_eV": 2.88, "below_conduction_band_eV": 0.71}, {"charges": "-1/-3", "above_valence_band_eV": 3.36, "below_conduction_band_eV": 0.23}]}, "ground_state": {"method": "r²SCAN", "program": "our DFT code", "energy_above_hull_meV_per_atom": 41, "magnetic_order": "none"}, "notes_on_the_results": {"notes": ["Charges from +3 to −3 were calculated, in a supercell of 56 atoms whose images lie 12.1 Å apart. There, at one mean-value k-point, away from Γ, VASP relaxed 22 defect structures with PBEsol, and then, with r²SCAN, the best at each charge that the defect held. A relaxation stops, often at its first step in the second functional, once it is predicted to gain under 4 meV more in the first or 8 meV in the second, and that gain is counted. One that runs out of steps may have up to 50 meV left. The size correction (after Kumagai and Oba) uses a static permittivity of 10.2 to 14.9 by axis. Of two sites it is on the one that is lowest at a charge of −3, by 0.60 eV in PBEsol. Its other charges were started only there, and on another site its levels may differ.", "VASP then ran DD-RSH-CAM on seven of the defect's structures and on the perfect cell, with the atoms held. Those are the states that were stable in r²SCAN or might become so, and the hybrid hasn't tested any other charge. The valence-band top is the perfect cell's highest level, moved by r²SCAN's step from its k-point to the true top, and the gap of 3.6 eV is DD-RSH-CAM's by our DFT code. DD-RSH-CAM's share of exact exchange falls from 100% at short range to 18% at long range, which is the inverse of the crystal's electronic permittivity, and is half way between at 0.4 Å.", "As the Fermi level rises through the gap, the defect's charge seems to go from +3 to +1, then 0, then −1, then −3. (+3/+1) lies 1.54 eV above the valence-band top and 2.05 eV below the conduction-band bottom. It takes more than one electron at once, but there the charge +2 lies 0.08 eV higher, so near that a negative U isn't shown. (+1/0) lies 2.56 eV above the valence-band top and 1.04 eV below the conduction-band bottom. (0/−1) lies 2.88 eV above the valence-band top and 0.71 eV below the conduction-band bottom. (−1/−3) lies 3.36 eV above the valence-band top and 0.23 eV below the conduction-band bottom. It takes more than one electron at once (negative U), and there the charge −2 lies 0.30 eV higher.", "Counting from the valence-band top, the study from r²SCAN's energies, in HSE06's gap of 3.1 eV, has (+3/+1) at 1.19 eV; (+1/0) at 2.07 eV; (0/−1) at 2.50 eV; (−1/−3) at 2.98 eV. That puts (+3/+1) 1.92 eV, (+1/0) 1.04 eV, (0/−1) 0.61 eV and (−1/−3) 0.13 eV below HSE06's conduction-band bottom.", "At a charge of −3, it has 1 S at 2.68 Å and 3 In at 2.71 to 2.83 Å, where S had 2 In at 2.43 to 2.57 Å and 2 Ca at 3.00 Å (of which 2 Ca are now 3.27 to 4.07 Å away), and lies 1.0 Å off the site, and 2 S atoms have moved 0.5 to 0.7 Å off their sites. At a charge of −1, it has 3 In at 2.73 to 3.00 Å, 1 Ca at 3.08 Å and 1 S at 3.13 Å, where S had 2 In at 2.43 to 2.57 Å and 2 Ca at 3.00 Å (of which 1 Ca is now 4.18 Å away), and lies 1.1 Å off the site. At a charge of 0, with one unpaired electron and 50% of the atoms' spin on two In, it has 7 S at 2.97 to 3.50 Å, 3 In at 3.09 to 3.56 Å and 1 Ca at 3.49 Å, where S had 3 In at 2.43 to 3.49 Å and 2 Ca at 3.00 Å (of which 2 Ca are now 3.64 to 6.01 Å away and 1 In is now 4.68 Å away), and lies 3.1 Å off the site. At a charge of +1, it has 4 In at 2.71 to 3.34 Å, 3 S at 2.71 to 3.23 Å and 2 Ca at 3.45 Å, where S had 2 In at 2.43 to 2.57 Å, 2 Ca at 3.00 Å and 1 S at 3.13 Å, and lies 0.5 Å off the site, and 2 S atoms have moved 0.8 Å towards the defect's site. At a charge of +3, it has 3 S at 2.69 to 2.74 Å and 3 In at 2.84 to 3.26 Å, where S had 2 In at 2.43 to 2.57 Å and 2 Ca at 3.00 Å (of which 2 Ca are now 3.52 Å away and 1 In is now 3.97 Å away), and lies 0.8 Å off the site.", "That near the conduction-band bottom, and at so high a charge, (−1/−3) may not lie in the gap at all, given the error of the correction for the cell's size.", "No charge more positive than +3 was calculated, though it may reach one, so a level may be missing. At a charge of 0 it has moved so far that it is really an interstitial beside a vacancy. Only the nearest neighbours are listed, so longer bonds may be left out.", "The study in r²SCAN has these doubts, which the hybrid hasn't tested. A separate search, for the crystal's doping limits, found this defect lower, with a formation energy at the valence-band top of 5.00 eV at a charge of −1, though perhaps on another site. So a stable charge or a level may be missing or wrong here."], "on_the_method": {"known_error": "This sort of defect wasn't checked systematically, but donors' levels deeper than 0.1 eV were 0.4 eV from measured ones on average, and anion vacancies' 0.2 eV."}}, "run_times": {"this_property": ["Our DFT code, r²SCAN DFPT permittivity and Born charges with their ground state (14 atoms, 48 k-points, further k-points of its own for the field's response): 19 s on 16 vCPUs (AMD EPYC).", "Our DFT code, RPA@r²SCAN dielectric matrix at one q-point with its ground state (14 atoms, 3 k-points, 1,429 empty bands, 150 eV screening cutoff): 50 s on 16 vCPUs (Intel Xeon).", "Our DFT code, DD-RSH-CAM single point (14 atoms, 32 k-points): 80 s on 16 vCPUs (Intel Xeon).", "Our DFT code, DD-RSH-CAM's screened stand-in single point with band energies (14 atoms, 32 k-points, bands at 4 k-points): 1.7 min on 16 vCPUs (Intel Xeon).", "Our DFT code, r²SCAN single point (14 atoms, 32 k-points): 16 s on 4 vCPUs (Intel Xeon).", "Our DFT code, HSE06 single point with band energies (14 atoms, 32 k-points, bands at 4 k-points): 4.3 min on 16 vCPUs (Intel Xeon).", "Our DFT code, r²SCAN single point with band energies (14 atoms, 75 k-points, bands at 4 k-points): 28 s on 4 vCPUs (Intel Xeon).", "Our DFT code, r²SCAN DFPT Γ-point phonons, permittivity and Born charges with their ground state (14 atoms, 48 k-points, further k-points of its own for the field's response): 32 s on 16 vCPUs (AMD EPYC).", "pydefect, finite-size charge corrections, 31 runs: 2 to 3 s each on 4 vCPUs, summing to 73 s.", "Its runs, timed or not, include those on the perfect crystal, and the semilocal search for the defect's structures."]}}